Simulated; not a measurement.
{"formula": "K2CdZrSe4", "space_group": "P2/m", "property": "electric field gradients and quadrupole couplings", "method": {"name": "r²SCAN+rVV10", "program": "dft", "known_error": "In our tests on 74 crystals, 83 quadrupole couplings of various elements lay typically 10% from the measured ones, and within 25% four times in five, though small ones can be far off."}, "notes": ["The gradients are for atoms at rest. Vzz is the tensor's principal value of largest size. A coupling is the size of eQVzz/h, for the isotope's tabulated quadrupole moment Q (Stone, IAEA, INDC(NDS)-0833, 2021). A site's number counts its element's sites in the structure's order."], "caution": "The crystal's structure or ground state is in some doubt; see the notes after the results.", "structure": {"cell": {"a": 7.153, "b": 4.006, "c": 7.858, "beta": 108.21}, "sites": [["K", "1a", 0, 0, 0], ["K", "1e", 0.5, 0.5, 0], ["Cd", "1f", 0, 0.5, 0.5], ["Zr", "1g", 0.5, 0, 0.5], ["Se", "2m", 0.244, 0, 0.6941], ["Se", "2n", 0.2845, 0.5, 0.2944]], "relaxed_in": "r²SCAN+rVV10", "starting_structure": "a calculated one from the Alexandria database"}, "values": {"sites": {"K1": {"Vzz_1e21_V_per_m2": -1.48, "asymmetry": 0.17, "Vzz_axis": "at 43° to its shortest bond (to Se)", "isotope": "39K", "quadrupole_coupling_size_MHz": 2.15, "highest_NQR_line_MHz": 1.08}, "K2": {"Vzz_1e21_V_per_m2": -2.01, "asymmetry": 0.12, "Vzz_axis": "at 39° to its shortest bond (to Se)", "isotope": "39K", "quadrupole_coupling_size_MHz": 2.93, "highest_NQR_line_MHz": 1.47}, "Cd": {"Vzz_1e21_V_per_m2": 8.28, "asymmetry": 0.05}, "Zr": {"Vzz_1e21_V_per_m2": -2.94, "asymmetry": 0.12, "isotope": "91Zr", "quadrupole_coupling_size_MHz": 12.5, "highest_NQR_line_MHz": 3.74}, "Se1": {"Vzz_1e21_V_per_m2": -4.26, "asymmetry": 0.12}, "Se2": {"Vzz_1e21_V_per_m2": -4.24, "asymmetry": 0.6}}}, "ground_state": {"method": "r²SCAN+rVV10", "program": "dft", "energy_above_hull_meV_per_atom": 18, "magnetic_order": "none"}, "notes_on_the_results": {"notes": ["The remaining notes are on the crystal's structure and ground state.", "At its size, the gap in r²SCAN+rVV10 is typically 20 to 40% too narrow, by our tests, and can be under half the real one."]}, "run_times": {"this_property": ["r²SCAN+rVV10 single point with electric field gradients (8 atoms, 180 k-points): 20 s on 4 vCPUs (Intel Xeon)."]}}